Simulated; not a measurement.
{"formula": "Rb2Tl2PbCl6", "space_group": "C2/m", "property": "band gap", "method": {"name": "HSE06, without phonons or spin–orbit coupling, but for the values that name the coupling", "program": "dft", "known_error": "In our tests on ten halides of Tl or Pb, HSE06 without spin–orbit coupling missed the measured gap by 0.3 eV on average, either way."}, "notes": ["HSE06's band edges were sought on its k-mesh, at points where the ground state's bands lie at or near their edges, and where its own levels pointed to a narrower gap. So a place that symmetry doesn't fix is usually taken from those bands, and is only rough.", "The change that spin–orbit coupling makes to the gap is from HSE06 made self-consistent with it.", "In our tests on five halides of Tl or Pb, HSE06's gap with the coupling was 0.4 to 1.0 eV narrower than the measured one.", "Coordinates of k are in the reciprocal axes of the conventional cell."], "values": {"band_gap_eV": 4.17, "gap_type": "indirect", "valence_top_at": "near k = (0, 0.4, 0)", "conduction_bottom_at": "zone-boundary point k = (0, 1, 0)", "least_direct_gap_eV": 4.3, "least_direct_gap_at": "zone-boundary point k = (0, 1, 0)", "band_gap_with_spin_orbit_eV": 3.66, "least_direct_gap_with_spin_orbit_eV": 3.78}, "structure": {"cell": {"a": 8.197, "b": 13.264, "c": 7.435, "beta": 110}, "sites": [["Rb", "4g", 0, 0.3446, 0], ["Tl", "4h", 0, 0.1809, 0.5], ["Pb", "2a", 0, 0, 0], ["Cl", "4i", 0.2035, 0, 0.7485], ["Cl", "8j", 0.2243, 0.1563, 0.2286]], "relaxed_in": "r²SCAN+rVV10", "starting_structure": "a calculated one from the Alexandria database"}, "ground_state": {"method": "r²SCAN+rVV10", "program": "dft", "energy_above_hull_meV_per_atom": 58, "band_gap_eV": 3.64, "band_gap_with_spin_orbit_eV": 3.12, "magnetic_order": "none"}, "notes_on_the_results": {"notes": ["At their nearest, the two edges' k-points lie 0.28 Å⁻¹ apart."]}, "run_times": {"this_property": ["HSE06 single point with band energies, 2 runs (11 atoms): 17 s (12 k-points, bands at 2 k-points) and 22 s (20 k-points, bands at 4 k-points) on 16 vCPUs (Intel Xeon).", "HSE06+SOC single point with band energies (11 atoms, 12 k-points, bands at 2 k-points): 71 s on 16 vCPUs (Intel Xeon).", "Together these used 29 vCPU-minutes."]}}